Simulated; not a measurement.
{"formula": "CuZnP2O7", "space_group": "C2", "property": "refractive index and optical absorption", "method": {"name": "r²SCAN by independent particles, moved to HSE06's gap, without excitons, local fields, phonons or spin–orbit coupling", "program": "dft", "known_error": "We have no test on magnets, and in our tests on 54 other crystals with direct gaps over 1.2 eV, it missed the refractive index measured below the gap by 3% on average."}, "notes": ["The onsets share the error of HSE06's gap. In our tests on nine magnetic oxides of copper, HSE06's gap was always wider than the measured one, by 1.4 eV on average.", "The remaining notes are on the crystal's structure and ground state.", "r²SCAN can choose the wrong magnetic order, or give one to a crystal that really has none."], "caution": "Some of these results are doubtful; see the notes after them.", "structure": {"cell": {"a": 6.716, "b": 8.197, "c": 4.542, "beta": 107.5}, "sites": [["Cu", "2a", 0, 0, 0], ["Zn", "2a", 0, 0.6211, 0], ["P", "4c", 0.2077, 0.3075, 0.4075], ["O", "2b", 0, 0.2934, 0.5], ["O", "4c", 0.1181, 0.8123, 0.2824], ["O", "4c", 0.2175, 0.1541, 0.2217], ["O", "4c", 0.207, 0.4616, 0.227]], "relaxed_in": "r²SCAN", "starting_structure": "a calculated one from the Materials Project"}, "values": {"refractive_index_at_long_wavelengths": 1.71, "electronic_permittivity": 2.93, "refractive_index_at_589_nm": 1.74, "refractive_index_at_589_nm_by_polarisation": {"at 31° from a": 1.66, "at 48° from c": 1.77, "along b": 1.78}, "birefringence_at_long_wavelengths": 0.101, "birefringence_at_589_nm": 0.116, "abbe_number": 40, "onset_of_direct_absorption_at_1_per_μm_eV": 4.06, "onset_above_band_gap_eV": 0.1, "onset_of_direct_absorption_at_10_per_μm_eV": 4.45, "direct_absorption_at_589_nm_per_μm": 0, "efficiency_of_an_ideal_solar_cell_0.5_μm_thick_by_direct_absorption_percent": 0.0}, "ground_state": {"method": "r²SCAN", "program": "dft", "energy_above_hull_meV_per_atom": 15, "magnetic_order": "antiferromagnetic"}, "notes_on_the_results": {"notes": ["Every transition is moved up by 2.56 eV, which makes the least direct gap 4.06 eV, as in HSE06. The band gap in HSE06 is 3.96 eV, and without phonons nothing is absorbed between the two.", "The transition across r²SCAN's least direct gap is weak: its Kane energy 2|p|²/m is 0.01 eV, as a mean over polarisations. No transition at that point up to 3.0 eV higher has a mean Kane energy of 1 eV.", "The polarisations' onsets lie close together: their spread, from where one reaches 1 per μm to where all do, is 0.01 eV.", "Up to 11 eV, the mean ε₂, smoothed, has peaks of 1.0 at 4.6 eV, 1.3 at 5.1 eV and 0.57 at 6.5 eV.", "The shift exceeds the gap that it corrects, so the strength of the absorption near the edge is uncertain. Where that absorption is strong, the index is uncertain too, even at long wavelengths. In a magnet one shift for all transitions is crude, and those within an ion's own shell, which colour many such crystals, are missing. Local fields, which are strong in a molecule or a molecular ion, would lower the index most along its bonds, and can halve the birefringence.", "The remaining notes are on the crystal's structure and ground state.", "The crystal lies 15 meV per atom above another structure of this formula, one from the Materials Project in space group P-1.", "Without a U, the gap in r²SCAN of a compound with moments on an open d shell can be several times too narrow."]}, "run_times": {"this_property": ["HSE06 single point with band energies (22 atoms, 45 k-points, bands at 11 k-points, spin-polarised): 73 s on 16 vCPUs (AMD EPYC).", "r²SCAN single point with independent-particle optics, 2 runs (22 atoms, 162 k-points, spin-polarised): 38 s (1 k-point for the optics, 30 empty bands) and 12 min (57 empty bands) on 16 vCPUs (AMD EPYC).", "Together these used 3.7 vCPU-hours."]}}